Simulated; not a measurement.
{"formula": "RuTa3S6", "space_group": "P6_322", "property": "relaxed structure and formation energy", "method": {"name": "r²SCAN", "program": "dft", "known_error": "On compounds other than oxides and halides in our tests, it missed measured formation enthalpies by 0.06 eV per atom and volumes by 1.6% on average. Its competing phases and elements may have used any of our builds. Put on one zero, their energies agreed within 0.13 meV per atom in nine of ten, but about one magnetic run in fifty ended in another state."}, "notes": ["A learned potential took the relaxation's first steps, and DFT finished it. No distortion of lower symmetry was looked for, except any that an order of spins or orbitals brings, so the crystal may be unstable against one.", "The values with spin–orbit coupling rest on a further run, with no atom moved. All the others leave it out.", "The hull is built from a list of measured and predicted phases of these elements, in the same method. Most of those were relaxed by a learned potential and then loosely by DFT, which in a few left the potential's cell as it was.", "In our tests the cohesive energies of 22 transition metals missed by 0.4 eV per atom on average, and a compound carries its elements' errors in proportion.", "The states at the Fermi level are averaged over about 0.1 eV.", "A label such as Ta1 counts that element's sites, in the structure's order.", "The formation energy is relative to hcp Ru, bcc Ta and orthorhombic S₈.", "Our list of phases has no other structure of this formula, so none was compared."], "caution": "Some of these results are doubtful; see the notes after them.", "structure": {"cell": {"a": 5.753, "c": 11.958}, "sites": [["Ru", "2c", "1/3", "2/3", 0.25], ["Ta", "2a", 0, 0, 0], ["Ta", "4f", "1/3", "2/3", 0.5028], ["S", "12i", -0.0002, 0.3324, 0.6309]], "relaxed_in": "r²SCAN", "before_relaxation": {"source": "a guess, made by putting other elements into another crystal's structure, and relaxing or resizing it with learned potentials", "space_group": "P6_322", "cell": {"a": 5.754, "c": 11.878}, "sites": [["Ru", "2c", "1/3", "2/3", 0.25], ["Ta", "2a", 0, 0, 0], ["Ta", "4f", "1/3", "2/3", 0.5019], ["S", "12i", 0.0027, 0.3328, 0.6319]]}}, "values": {"formation_energy_eV_per_atom": -1.143, "energy_above_hull_meV_per_atom": 9, "cohesive_energy_eV_per_atom": 5.93, "band_gap_eV": 0.0, "states_at_fermi_level_per_eV_per_atom": 0.36, "unenhanced_sommerfeld_coefficient_mJ_per_K2_per_mol_of_atoms": 0.84, "density_g_per_cm3": 8.1, "volume_Å3_per_atom": 17.14, "magnetic_order": "none", "list_of_orders": [{"order": "spins opposed in all of the Ru–Ru pairs at 6.84 Å (0.2 μB on Ru)", "energy_meV_per_magnetic_atom": -3.7}, {"order": "parallel spins (0.2 μB on Ru)", "energy_meV_per_magnetic_atom": -2.5}, {"order": "no moments", "energy_meV_per_magnetic_atom": 0}], "formation_energy_with_spin_orbit_eV_per_atom": -1.137, "band_gap_with_spin_orbit_eV": 0.0, "states_at_fermi_level_with_spin_orbit_per_eV_per_atom": 0.36, "dimensions_of_bonding": 3, "is_polar": false, "nearest_neighbours_Å": {"Ru–S": 2.39, "Ta–S": 2.46}, "neighbours": {"Ru": "6 S at 2.39 Å and 2 Ta at 3.02 Å [RuS₆ octahedron]", "Ta1": "6 S at 2.47 Å and 6 Ta at 3.32 Å [TaS₆ trigonal prism]", "Ta2": "6 S (3 at 2.46 and 3 at 2.50 Å), 1 Ru at 3.02 Å and 6 Ta at 3.32 Å [TaS₆ trigonal prism]", "S": "1 Ru at 2.39 Å and 3 Ta (1 at 2.46, 1 at 2.47 and 1 at 2.50 Å)"}, "lowest_mixture_of_other_formulas": [{"formula": "RuTa4S8", "space_group": "P6_3/mmc", "share_of_atoms": 0.975, "formation_energy_eV_per_atom": -1.181, "structure_is_by_analogy": true}, {"formula": "Ru", "share_of_atoms": 0.025}], "energy_above_that_mixture_meV_per_atom": 9}, "notes_on_the_results": {"notes": ["Through its 6 S, Ru shares faces with 2 Ta, and corners with 12 Ta. Through its 6 S, Ta1 shares edges with 6 Ta, and corners with 6 Ru. Through its 6 S, Ta2 shares a face with 1 Ru, edges with 6 Ta, and corners with 3 Ru.", "The relaxed crystal is itself among the listed phases, one built by analogy with a form of FeTa₃S₆.", "This is the lowest state found from eight collinear starts. The list's distances and energies, per Ru, are from rougher runs with fewer k-points, on the structure relaxed from parallel spins. With the two compared states relaxed and with the full k-points, the lowest of them loses its moments."]}, "run_times": {"relaxation_and_ground_state": ["The learned potential PET-MAD, first guess at the structure, which DFT may not use (20 atoms): 10 s on 4 vCPUs (Intel Xeon).", "r²SCAN single point, 6 runs (20 atoms): from 8 s (108 k-points, light settings) to 28 s (32 k-points, spin-polarised) on 4 vCPUs (AMD EPYC), summing to 91 s.", "r²SCAN single point, 10 runs: from 9 s (20 atoms, 108 k-points, spin-polarised, light settings) to 52 s (40 atoms, 72 k-points, spin-polarised, light settings) on 16 vCPUs (AMD EPYC), summing to 5.2 min.", "r²SCAN relaxation (20 atoms, 196 k-points, 6 steps): 19 s on 16 vCPUs (AMD EPYC).", "r²SCAN single point with band energies (20 atoms, 196 k-points, bands at 76 k-points): 22 s on 16 vCPUs (AMD EPYC).", "r²SCAN single point with density of states (20 atoms, 75 k-points, 600-point k-mesh for the density of states): 12 s on 16 vCPUs (AMD EPYC).", "r²SCAN+SOC single point with density of states (20 atoms, 75 k-points, 600-point k-mesh for the density of states): 42 s on 16 vCPUs (AMD EPYC).", "Together these used 1.9 vCPU-hours."]}}